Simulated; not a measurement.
{"formula": "Cu2ZnSiSe2S2", "space_group": "Fmm2", "property": "Seebeck coefficient against doping and temperature", "of": {"carriers": "holes"}, "method": {"name": "Boltzmann equation at a constant relaxation time, on HSE06's bands with spin–orbit coupling", "program": "The DFT code and BoltzTraP2 26.3.1", "known_error": "In our only tests with gaps over 1 eV in r²SCAN, on three oxides and TiCoSb, whose gaps reach 2.2 eV, it fell short of all 14 measured coefficients, typically by a third. Our tests had bands that were fitted to HSE06's levels at fewer k-points."}, "notes": ["Each mass is that of one parabolic band with as many holes and the same conductivity or Seebeck coefficient.", "The values without an axis are for grains of all orientations side by side.", "While one sign of carrier conducts, the coefficient depends on how the relaxation time changes with energy, and not on its length. The second set of values has scattering in proportion to the density of states, which in doped crystals missed measurements by more, nearly always falling short, and sometimes had the wrong sign.", "Doping only moves the Fermi level in the static crystal's bands, which is crude at 10²¹ per cm³. Phonon drag and polarons are left out, and whether the crystal can be so doped or so heated isn't calculated.", "The remaining notes are on the crystal's structure and ground state.", "r²SCAN puts Cu's and Ag's filled d levels too high, so such a compound's gap is typically 0.6 to 1.1 eV too narrow, and can close."], "values": {"net_doping_per_cm3": [1e+18, 1e+19, 1e+20, 1e+21], "seebeck_coefficient_microvolt_per_K": {"300 K": [497, 304, 149, 80], "600 K": [650, 454, 271, 132], "900 K": [732, 534, 341, 170]}, "seebeck_coefficient_with_scattering_by_density_of_states_microvolt_per_K": {"300 K": [418, 226, 62, 22], "600 K": [532, 335, 151, 53], "900 K": [613, 415, 225, 88]}, "seebeck_coefficient_by_axis_microvolt_per_K": {"a": {"300 K": [497, 304, 149, 81], "600 K": [650, 453, 270, 128], "900 K": [726, 528, 334, 160]}, "b": {"300 K": [531, 342, 208, 98], "600 K": [725, 528, 339, 169], "900 K": [802, 603, 407, 221]}, "c": {"300 K": [492, 298, 134, 62], "600 K": [627, 430, 247, 122], "900 K": [717, 519, 328, 170]}}, "conductivity_over_relaxation_time_1e18_per_ohm_m_s": {"300 K": [0.046, 0.45, 4.0, 29], "600 K": [0.035, 0.35, 3.3, 27], "900 K": [0.029, 0.29, 2.9, 25]}, "conductivity_over_relaxation_time_by_axis_1e18_per_ohm_m_s": {"a": {"300 K": [0.099, 0.97, 8.6, 63], "600 K": [0.076, 0.75, 7.2, 59], "900 K": [0.062, 0.62, 6.1, 53]}, "b": {"300 K": [0.0062, 0.061, 0.64, 9.6], "600 K": [0.0078, 0.079, 0.82, 9.5], "900 K": [0.0091, 0.091, 0.93, 10]}, "c": {"300 K": [0.033, 0.32, 2.8, 14], "600 K": [0.022, 0.22, 2.0, 14], "900 K": [0.017, 0.17, 1.6, 13]}}, "fermi_level_below_the_valence_band_top_eV": {"300 K": [-0.08, -0.02, 0.06, 0.2], "600 K": [-0.24, -0.12, 0.01, 0.18], "900 K": [-0.43, -0.25, -0.07, 0.14]}, "conductivity_mass_in_electron_masses": {"300 K": [0.61, 0.62, 0.7, 0.97], "600 K": [0.8, 0.8, 0.85, 1.0], "900 K": [0.96, 0.96, 0.99, 1.1]}, "seebeck_mass_in_electron_masses": {"300 K": [1.0, 1.1, 1.3, 2.8], "600 K": [1.7, 1.7, 1.9, 2.5], "900 K": [2.1, 2.1, 2.2, 2.4]}, "highest_power_factor_over_relaxation_time_1e10_W_per_m_K2_s": {"300 K": 18, "600 K": 47, "900 K": 72}, "doping_at_that_power_factor_per_cm3": {"300 K": 1e+21, "600 K": 1e+21, "900 K": 1e+21}, "seebeck_coefficient_at_that_power_factor_microvolt_per_K": {"300 K": 80, "600 K": 132, "900 K": 170}, "with_a_coefficient_of_at_least_100_microvolt_per_K": {"highest_power_factor_over_relaxation_time_1e10_W_per_m_K2_s": {"300 K": 15}, "doping_at_that_power_factor_per_cm3": {"300 K": 5e+20}, "seebeck_coefficient_at_that_power_factor_microvolt_per_K": {"300 K": 100}}, "gap_of_these_bands_eV": 1.97}, "structure": {"cell": {"a": 7.535, "b": 7.652, "c": 10.792}, "sites": [["Cu", "8b", 0.25, 0.25, 0], ["Zn", "4a", 0, 0, 0.2303], ["Si", "4a", 0, 0, 0.7315], ["Se", "8c", 0, 0.2376, 0.8604], ["S", "8d", 0.232, 0, 0.6124]], "relaxed_in": "r²SCAN", "starting_structure": "a calculated one from the Open Quantum Materials Database"}, "ground_state": {"method": "r²SCAN", "program": "dft", "energy_above_hull_meV_per_atom": 14, "magnetic_order": "none"}, "notes_on_the_results": {"notes": ["HSE06's levels were calculated at every k-point. A rough fit to them, from r²SCAN's bands, served only to choose the first of those k-points.", "The bands have a gap of 1.97 eV, against a gap of 1.21 eV in r²SCAN with spin–orbit coupling.", "Within 0.3 eV of their top, the valence bands have maxima at Γ (one valley), at the zone-boundary point k = (1, 0, 0) (one valley, 0.10 eV lower) and at Γ (one valley, 0.14 eV lower). Here k is in the reciprocal axes of the conventional cell. Valleys with a barrier of under 15 meV between them count as one. Where two bands cross, the interpolation can make the crossing look like a valley.", "The sums count the calculated bands' states within 1.2 eV of the band edges, with BoltzTraP2's limit on the Fermi function's argument (fd._FD_XMAX) set to 60. For the second set, our script finds the mean squared velocity at each energy in bins of 0.005 meV, on up to eight randomly shifted k-meshes.", "BoltzTraP2 interpolated the bands from 306 k-points that symmetry leaves distinct, and misses further points near the edges by about 1 meV. As a check, the sums were repeated with those further points in the interpolation, with other random shifts. That changes the given tables of Seebeck coefficients and conductivities by 1% or less, with a coefficient's size taken as at least 86 μV/K and at most 500.", "The highest power factor is sought among the dopings of 10¹⁷ to 10²¹ per cm³ that give the coefficient the carriers' own sign, and leave the Fermi level within 0.5 eV of the gap. At 300, 600 and 900 K it is still rising at one of those limits. At 300 K its coefficient is under 100 μV/K in size, so the carriers' own conduction of heat would leave a poor thermoelectric."]}, "run_times": {"this_property": ["r²SCAN+SOC single point with band energies, 6 runs (8 atoms, 75 k-points): from 13 s (bands at 17 k-points) to 34 s (bands at 113 k-points) on 16 vCPUs, summing to 2.4 min.", "r²SCAN+SOC single point with band energies, 3 runs (8 atoms, 75 k-points): from 28 s (bands at 4 k-points) to 31 s (bands at 10 k-points) on 4 vCPUs (AMD EPYC), summing to 89 s.", "Gaussian-process model of a hybrid's correction to the bands, 4 runs: 2 s each on 4 vCPUs (AMD EPYC), summing to 8 s.", "HSE06+SOC single point with band energies, 5 runs (8 atoms, 3×3×3 k-mesh, light settings): from 2.6 min (bands at 16 k-points) to 62 min (bands at 178 k-points) on 16 vCPUs, summing to 1.8 h.", "BoltzTraP2, band interpolation and Boltzmann transport, 2 runs (8 atoms, 10 bands): 42 s (334 irreducible k-points) and 63 s (306 irreducible k-points) on 4 vCPUs (Intel Xeon).", "BoltzTraP2, band interpolation and search for valleys (8 atoms, 10 bands, 306 irreducible k-points): 29 s on 4 vCPUs (Intel Xeon).", "Together these used 29 vCPU-hours."]}}